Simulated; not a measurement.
{"formula": "Mg8Rh2Ag", "space_group": "C2/m", "property": "optical response and colour of a metal", "method": {"name": "r²SCAN", "program": "dft", "known_error": "In our tests on 21 metals, its reflectance near 633 nm missed the measured one by 4 percentage points in the median, but by 19 to 28 in copper, TiN and AuAl₂, and in an earlier test by 38 in VN."}, "notes": ["The spectrum is that of independent particles, without local fields or spin–orbit coupling. The free electrons' damping isn't calculated, but taken as 0.1 eV. The transitions between bands are smeared by 0.1 eV, and their lifetimes, which would smooth peaks and dips, are left out.", "A reflectance is a flat surface's at normal incidence, and the colour is that of its mirror reflection in daylight. They and ε are means over polarisations. The film is free-standing and has that mean ε, and the sunlight is AM1.5G. The sphere is far smaller than the wavelength, and a value for a range is a mean over photon energy.", "The lowest plasmon is taken as the first energy at which ε₁ rises through zero with an ε₂ under 2, or under 5 if that zero is sharp. The strongest peak of energy loss can lie far higher. Over 8 eV ε₁ often grazes zero, so the plasmon can be many eV wide, and another zero could have counted. Its energy hasn't been tested against measurement."], "structure": {"cell": {"a": 14.288, "b": 4.452, "c": 6.879, "beta": 113.59}, "sites": [["Mg", "4i", 0.1182, 0, 0.4611], ["Mg", "4i", 0.1798, 0, 0.9228], ["Mg", "4i", 0.3406, 0, 0.7715], ["Mg", "4i", 0.458, 0, 0.2684], ["Rh", "4i", 0.2864, 0, 0.3456], ["Ag", "2a", 0, 0, 0]], "relaxed_in": "r²SCAN", "starting_structure": "a calculated one from the Alexandria database"}, "values": {"unscreened_plasma_energy_of_free_electrons_eV": 4.98, "least_unscreened_plasma_energy_over_polarisations_eV": 4.75, "polarisation_of_plasmon_and_onset": "none, as they are those of the mean ε", "lowest_plasmon_eV": 11.67, "interband_onset_eV": null, "reflectance_percent": {"450 nm": 61, "550 nm": 61, "633 nm": 59, "650 nm": 60}, "permittivity_at_633_nm": {"ε1": -6.0, "ε2": 17}, "interband_ε2": {"0.5 eV": 67, "0.75 eV": 57, "1 eV": 32, "1.25 eV": 25, "1.5 eV": 20, "2 eV": 17, "3 eV": 10, "5 eV": 3.6}, "plasmonic_quality_−ε1/ε2_at_633_nm": 0.35, "colour_CIELAB": {"L*": 82, "a*": -2, "b*": 0, "C*": 2}, "sunlight_absorbed_by_an_opaque_piece_percent": 32, "daylight_through_a_10_nm_film_percent": 24, "width_of_hyperbolic_range_eV": 0.0, "absorption_of_a_small_sphere_in_water_um2_per_um3": {"400 to 700 nm": 18, "700 to 1350 nm": 4.9}, "mean_interband_ε2_from_800_to_2500_nm": 38}, "ground_state": {"method": "r²SCAN", "program": "dft", "energy_above_hull_meV_per_atom": 18, "magnetic_order": "none"}, "notes_on_the_results": {"notes": ["The free electrons' plasma energy is 4.98 eV (5.1 at 9° from a, 5.1 along b and 4.7 nearly perpendicular to the ab plane). With the transitions between bands, the lowest plasmon lies at 11.67 eV, where the mean ε₁ rises through zero and ε₂, with the free electrons' part, is 0.88.", "The mean ε₂ of the transitions between bands is already over 1 at 0.3 eV, the lowest energy that is looked at, so no onset is given. A clear window, in which it stays under 1 just above the plasmon, is looked for only where the plasmon lies under 5 eV.", "At 633 nm, depending on the polarisation, the reflectance runs from 57 to 60%, a contrast of 3 points.", "The absorption of a small sphere of it in water has no strong, clear peak between 0.5 and 5 eV, but rises to 145 μm² per μm³ by 5 eV. The sphere's plasmon needs ε₁ near −3.5 and a small ε₂."]}, "run_times": {"this_property": ["r²SCAN single point with independent-particle optics (11 atoms, 320 k-points, 80-point k-mesh for the optics, 137 bands, k·p interpolation between the k-points): 32 s on 16 vCPUs (AMD EPYC)."]}}